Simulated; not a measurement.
{"formula": "BaCoGa2", "space_group": "Cmcm", "property": "relaxed structure and formation energy", "method": {"name": "r²SCAN", "program": "dft", "known_error": "On magnetic metals in our tests, it missed measured formation enthalpies by 0.08 eV per atom and volumes by 2% on average. Its competing phases and elements may have used any of our builds. Put on one zero, their energies agreed within 0.13 meV per atom in nine of ten, but about one magnetic run in fifty ended in another state."}, "notes": ["A learned potential took the relaxation's first steps, and DFT finished it. No distortion of lower symmetry was looked for, except any that an order of spins or orbitals brings, so the crystal may be unstable against one.", "The hull is built from a list of measured and predicted phases of these elements, in the same method. Most of those were relaxed by a learned potential and then loosely by DFT, which in a few left the potential's cell as it was.", "In our tests the cohesive energies of 22 transition metals missed by 0.4 eV per atom on average, and a compound carries its elements' errors in proportion.", "The states at the Fermi level are averaged over about 0.1 eV.", "The formation energy is relative to bcc Ba, ferromagnetic fcc Co (lower in r²SCAN than its usual form) and α-Ga.", "Our list of phases has no other structure of this formula, so none was compared.", "r²SCAN puts the magnetic metals Cr, Fe and Co too low in energy beside many of their compounds, so one that has been made can seem unstable, most of all where that element is among its competing phases. In our tests, the formation energies of CoSb, Co₂P, Zr₂Co, HfCo₂, FeGe, FeSi and Cr₃Si lay about 0.1 to 0.2 eV per atom above measured ones, but those of Pt's alloys with Cr or Fe (CrPt₃, FePt, FePt₃ and Fe₃Pt) lay about as far below."], "caution": "Some of these results are doubtful; see the notes after them.", "values": {"formation_energy_eV_per_atom": -0.274, "energy_above_hull_meV_per_atom": 159, "cohesive_energy_eV_per_atom": 3.38, "band_gap_eV": 0.0, "states_at_fermi_level_per_eV_per_atom": 0.45, "unenhanced_sommerfeld_coefficient_mJ_per_K2_per_mol_of_atoms": 1.07, "density_g_per_cm3": 6.14, "volume_Å3_per_atom": 22.69, "magnetic_order": "antiferromagnetic", "kind_of_order_is_decided_in_this_method": true, "net_moment_μB_per_formula_unit": 0.0, "dimensions_of_bonding": 3, "is_polar": false, "nearest_neighbours_Å": {"Co–Ga": 2.49, "Ba–Co": 3.4}, "neighbours": {"Ba": "3 Co (2 at 3.40 and 1 at 3.42 Å), 10 Ga (4 at 3.52, 2 at 3.58 and 4 at 3.73 Å) and 4 Ba (2 at 3.79 and 2 at 4.07 Å)", "Co": "6 Ga (2 at 2.49 and 4 at 2.51 Å) and 3 Ba (2 at 3.40 and 1 at 3.42 Å)", "Ga": "3 Co (1 at 2.49 and 2 at 2.51 Å), 3 Ga (1 at 2.69 and 2 at 2.74 Å) and 5 Ba (2 at 3.52, 1 at 3.58 and 2 at 3.73 Å)"}, "lowest_mixture_of_other_formulas": [{"formula": "BaGa2", "space_group": "P6/mmm", "share_of_atoms": 0.75, "formation_energy_eV_per_atom": -0.577, "structure_is_from": "the Materials Project"}, {"formula": "Co", "share_of_atoms": 0.25}], "energy_above_that_mixture_meV_per_atom": 159}, "structure": {"cell": {"a": 4.071, "b": 12.274, "c": 7.264}, "sites": [["Ba", "4c", 0, 0.0441, 0.25], ["Co", "4c", 0, 0.7659, 0.25], ["Ga", "8f", 0, 0.3144, 0.0649]], "relaxed_in": "r²SCAN", "before_relaxation": {"source": "a calculated one from the Alexandria database", "space_group": "Cmcm", "cell": {"a": 4.136, "b": 12.049, "c": 7.141}, "sites": [["Ba", "4c", 0, 0.0444, 0.25], ["Co", "4c", 0, 0.7813, 0.25], ["Ga", "8f", 0, 0.3125, 0.0614]]}}, "notes_on_the_results": {"notes": ["Only some starts reach its moments, and DFT often gives such a metal moments that the real one lacks, so this one's may not be real."]}, "run_times": {"relaxation_and_ground_state": ["The learned potential PET-OMat, first guess at the structure, which DFT may not use (8 atoms): 9 s on 4 vCPUs (AMD EPYC).", "r²SCAN single point, 10 runs (8 atoms): from 10 s (192 k-points, light settings) to 40 s (192 k-points, spin-polarised, light settings) on 4 vCPUs (Intel Xeon), summing to 4.2 min.", "r²SCAN single point, 13 runs (spin-polarised): from 6 s to 47 s (both of those: 16 atoms, 96 k-points, light settings) on 16 vCPUs, summing to 2.9 min.", "r²SCAN relaxation, 5 runs (8 atoms, spin-polarised): from 19 s (216 k-points, 7 steps) to 36 s (216 k-points, 10 steps) on 16 vCPUs, summing to 2.2 min.", "r²SCAN single point with band energies (8 atoms, 480 k-points, bands at 204 k-points, spin-polarised): 61 s on 16 vCPUs (Intel Xeon).", "Together these used 1.9 vCPU-hours."]}}